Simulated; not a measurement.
{"material": "V₂AlC on SiGe(110)", "family": "metallic compounds on silicon and germanium", "design": {"semiconductor": "SiGe", "face": "(110)", "contact": "V2AlC"}, "name": "V₂AlC on SiGe(110)", "semiconductor": "SiGe", "semiconductor_face": "(110)", "contact": "V2AlC", "contact_structure": "MAX phase", "contact_space_group": "P6_3/mmc", "spin": "none, so any magnetic order is left out", "terminating_element": null, "segregated_element": null, "method": "Periodic cells of alternating semiconductor and contact, each with two interfaces and its own orientation of the contact, which takes the strain. The learned potential PET-MAD chose each cell's endings and arrangement. Our DFT code then relaxed all but the semiconductor's middle in r²SCAN (PAW, 480 eV). A barrier joins r²SCAN's Fermi level to the bulk's HSE06 band edges through the electrostatic potential in that middle, with spin–orbit coupling in the valence edge. It and the interface energy are means of the cell's two interfaces. The interface energy is against the bulk semiconductor and the strained contact, whose strain energy is the learned potential's, at the chemical potentials given, which are in the middle of any range that is left free, and against the pure element for any added atoms. That with no reservoir has each cell at the potentials that favour it least, of those that the two crystals allow. A relaxation has settled once its forces are under 0.12 eV/Å and the next step promises under 0.03 eV, or once they are under 0.35 eV/Å and two steps have gained under 0.03 eV.", "check_against_measurements": {"summary": "This method failed its comparison with measurements on such contacts. Against published barriers of 12 compound contacts on Si and Ge, half of them sputtered nitrides and most with one reading, it was 0.30 eV off (root mean square). The difference between two contacts was 0.36 eV off, which is worse than the 0.26 eV of predicting none, and had the right sign in only 7 of 18 pairs that differ by 0.2 eV or more. Three of the nitrides, including the worst miss, had an amorphous layer at the interface, which the calculation lacks, but it fails without them too. SiGe and interface energies are unchecked. So these values are this method's, and aren't known to be a real contact's.", "properties": {}}, "notes": ["every interface is clean and at 0 K; the search lets the outer 3 to 4 Å of each crystal mix, which for a reactive metal can take up most or all of the contact, as that may be only 11 Å thick", "the search is short and can miss the lowest arrangement, and the barriers have no image lowering or band bending", "the k-mesh is shifted to leave out the zone's centre, so states at a band's very edge aren't sampled; a negative barrier means that the Fermi level lies in the band, and its size is rough", "VASP supplied the band edges' small steps from the k-mesh to the true extrema, and the spin–orbit shift", "SiGe is an ordered crystal, which stands for the alloy with equal parts"], "electron_barrier_eV": 0.51, "hole_barrier_eV": 0.52, "hse06_band_gap_eV": 1.03, "interface_energy_J_per_m2": 0.79, "interface_energy_with_no_reservoir_J_per_m2": 1.76, "values_are": "means over the cells", "cells_without_a_result": 0, "barrier_standard_error_eV": 0.1, "barrier_standard_error_is": "from the 0.14 eV by which such a contact's cells usually scatter", "chemical_potentials_against_the_elements_eV": {"Si": 0.01, "Ge": 0.01, "V": -0.41, "Al": -0.83, "C": -0.83}, "cells": [{"contact_face": "(0001)", "contact_strains_percent": [4.6, -3.9], "area_angstrom2": 87.0, "formula": "C36Al24Ge54Si53V72", "electron_barrier_eV": 0.52, "hole_barrier_eV": 0.51, "interface_energy_J_per_m2": 0.58, "k_mesh": [6, 2, 1], "largest_force_eV_per_angstrom": 0.061, "relaxation_settled": true, "thickest_mixed_layer_angstrom": 0.0, "contact_atoms": 132, "contact_atoms_over_3.6_angstrom_from_the_semiconductors": 84, "structure_from_the_learned_potential": {"lattice_angstrom": [[0.0, 5.545, 0.0], [-15.682, 0.0, 0.0], [7.015, 2.69, 43.318]], "species": ["V", "V", "V", "V", "V", "V", "V", "V", "V", "V", "V", "V", "C", "C", "C", "C", "C", "C", "C", "C", "C", "C", "C", "C", "V", "V", "V", "V", "V", "V", "V", "V", "V", "V", "V", "V", "Si", "Si", "Si", "Ge", "Si", "Si", "Ge", "Ge", "Ge", "Ge", "Si", "Ge", "Si", "Ge", "Ge", "Ge", "Si", "Si", "Si", "Si", "Ge", "Si", "Ge", "Ge", "Si", "Ge", "Si", "Si", "Si", "Si", "Ge", "Ge", "Ge", "Ge", "Si", "Si", "Si", "Si", "Ge", "Ge", "Ge", "Ge", "Si", "Si", "Si", "Si", "Ge", "Ge", "Ge", "Ge", "Si", "Si", "Si", "Si", "Ge", "Ge", "Ge", "Ge", "Si", "Si", "Si", "Si", "Ge", "Ge", "Ge", "Ge", "Si", "Si", "Si", "Si", "Ge", "Ge", "Ge", "Ge", "Si", "Si", "Si", "Si", "Ge", "Ge", "Ge", "Ge", "Ge", "Ge", "Si", "Ge", "Si", "Ge", "Si", "Si", "Si", "Si", "Ge", "Ge", "Ge", "Si", "Ge", "Si", "Ge", "Ge", "Ge", "Ge", "Si", "Ge", "Si", "Si", "Si", "V", "V", "V", "V", "V", "V", "V", "V", "V", "V", "V", "V", "C", "C", "C", "C", "C", "C", "C", "C", "C", "C", "C", "C", "V", "V", "V", "V", "V", "V", "V", "V", "V", "V", "V", "V", "Al", "Al", "Al", "Al", "Al", "Al", "Al", "Al", "Al", "Al", "Al", "Al", "V", "V", "V", "V", "V", "V", "V", "V", "V", "V", "V", "V", "C", "C", "C", "C", "C", "C", "C", "C", "C", "C", "C", "C", "V", "V", "V", "V", "V", "V", "V", "V", "V", "V", "V", "V", "Al", "Al", "Al", "Al", "Al", "Al", "Al", "Al", "Al", "Al", "Al", "Al"], "cartesian_positions_angstrom": [[-13.519, 2.656, -16.231], [-13.535, 5.404, -16.228], [-10.91, 1.252, -16.212], [-5.7, 4.025, -16.203], [-10.917, 4.017, -16.201], [-0.477, 1.251, -16.202], [-0.479, 4.017, -16.202], [-5.695, 1.231, -16.196], [-8.302, 2.638, -16.188], [-3.079, 2.611, -16.189], [-3.069, 5.396, -16.187], [-8.31, 5.409, -16.179], [-12.659, 1.27, -15.14], [-15.272, 5.402, -15.109], [-10.049, 2.628, -15.101], [-15.265, 2.649, -15.097], [-4.813, 2.61, -15.086], [-12.64, 4.03, -15.081], [-4.808, 5.393, -15.073], [-2.202, 4.015, -15.07], [-7.439, 4.041, -15.064], [-2.188, 1.226, -15.06], [-7.426, 1.262, -15.056], [-10.059, 5.405, -15.055], [-14.392, 1.268, -14.038], [-11.795, 5.45, -14.018], [-6.514, 2.678, -13.99], [-3.954, 3.984, -13.985], [-14.386, 4.025, -13.979], [-9.168, 1.253, -13.958], [-1.355, 2.624, -13.946], [-9.215, 3.994, -13.934], [-3.909, 1.212, -13.924], [-6.52, 5.434, -13.926], [-1.272, 5.395, -13.92], [-11.807, 2.618, -13.923], [-0.262, 1.416, -12.11], [-5.506, 1.674, -12.032], [-13.595, 2.461, -12.014], [-8.192, 5.071, -11.991], [-9.836, 2.42, -11.955], [-2.996, 2.425, -11.944], [-11.515, 4.22, -11.892], [-2.996, 4.935, -11.902], [-0.109, 3.992, -11.847], [-5.692, 4.126, -11.825], [-0.063, 0.089, -9.983], [-13.655, 1.352, -9.85], [-11.71, 5.486, -9.834], [-9.832, 1.452, -9.742], [-2.082, 1.508, -9.747], [-5.846, 1.204, -9.722], [-7.917, 5.587, -9.723], [-3.851, 5.463, -9.697], [-5.872, 2.753, -7.896], [-13.723, 2.781, -7.901], [-15.654, 4.236, -7.923], [-9.851, 2.785, -7.79], [-11.775, 4.172, -7.829], [-7.864, 4.103, -7.85], [-1.891, 2.82, -7.791], [-3.887, 4.086, -7.784], [-11.786, 0.015, -5.875], [-7.835, -0.016, -5.897], [-3.921, 0.01, -5.882], [0.025, -0.01, -5.898], [-13.732, 1.418, -5.9], [-9.804, 1.364, -5.867], [-5.886, 1.393, -5.902], [-1.931, 1.37, -5.876], [-9.802, 2.772, -3.921], [-5.881, 2.772, -3.921], [-1.96, 2.772, -3.921], [-13.722, 2.772, -3.921], [-11.762, 4.158, -3.921], [-7.841, 4.158, -3.921], [-3.921, 4.158, -3.921], [0.0, 4.158, -3.921], [-7.841, 0.0, -1.96], [-3.921, 0.0, -1.96], [0.0, 0.0, -1.96], [-11.762, 0.0, -1.96], [-9.802, 1.386, -1.96], [-5.881, 1.386, -1.96], [-1.96, 1.386, -1.96], [-13.722, 1.386, -1.96], [-5.881, 2.772, 0.0], [-1.96, 2.772, 0.0], [-13.722, 2.772, 0.0], [-9.802, 2.772, 0.0], [-7.841, 4.158, 0.0], [-3.921, 4.158, 0.0], [0.0, 4.158, 0.0], [-11.762, 4.158, 0.0], [-3.921, 0.0, 1.96], [0.0, 0.0, 1.96], [-11.762, 0.0, 1.96], [-7.841, 0.0, 1.96], [-5.881, 1.386, 1.96], [-1.96, 1.386, 1.96], [-13.722, 1.386, 1.96], [-9.802, 1.386, 1.96], [-1.96, 2.772, 3.921], [-13.722, 2.772, 3.921], [-9.802, 2.772, 3.921], [-5.881, 2.772, 3.921], [-3.921, 4.158, 3.921], [0.0, 4.158, 3.921], [-11.762, 4.158, 3.921], [-7.841, 4.158, 3.921], [-0.006, -0.025, 5.904], [-11.75, 0.019, 5.87], [-7.864, -0.002, 5.885], [-3.917, 0.002, 5.888], [-1.952, 1.387, 5.901], [-13.722, 1.371, 5.873], [-9.797, 1.414, 5.894], [-5.9, 1.366, 5.87], [-3.953, 4.075, 7.791], [-15.663, 4.084, 7.858], [-5.93, 2.793, 7.792], [-11.749, 4.194, 7.832], [-13.667, 2.777, 7.813], [-7.856, 4.202, 7.881], [-9.814, 2.802, 7.868], [-1.978, 2.727, 7.906], [-4.034, 5.395, 9.751], [-15.613, 5.566, 9.732], [-2.026, 1.157, 9.729], [-5.795, 1.472, 9.745], [-13.681, 1.425, 9.769], [-7.806, 0.123, 9.809], [-9.816, 1.413, 9.827], [-11.754, 5.505, 9.845], [-2.2, 4.106, 11.809], [-11.769, 4.131, 11.848], [-5.004, 4.817, 11.932], [-7.931, 4.73, 11.956], [-13.669, 2.449, 11.949], [-15.327, 4.912, 11.96], [-4.944, 2.286, 11.964], [-9.832, 2.471, 11.987], [-2.42, 1.665, 12.019], [-11.733, 2.545, 13.891], [-1.331, 5.365, 13.914], [-6.472, 2.573, 13.949], [-14.345, 1.176, 13.939], [-3.945, 1.139, 13.94], [-9.111, 1.136, 13.954], [-9.123, 3.942, 13.953], [-14.334, 3.917, 13.952], [-3.877, 3.915, 13.97], [-1.33, 2.604, 13.972], [-6.509, 5.339, 13.992], [-11.73, 5.358, 13.999], [-8.247, 2.549, 15.04], [-0.411, 1.19, 15.035], [-13.462, 5.328, 15.042], [-10.878, 3.949, 15.057], [-0.406, 3.97, 15.055], [-10.834, 1.184, 15.069], [-3.03, 5.323, 15.072], [-5.638, 3.935, 15.084], [-3.024, 2.541, 15.083], [-5.642, 1.183, 15.09], [-13.473, 2.551, 15.092], [-8.239, 5.312, 15.12], [-15.209, 5.343, 16.169], [-9.983, 2.566, 16.181], [-15.22, 2.561, 16.179], [-12.596, 3.942, 16.185], [-12.59, 1.176, 16.186], [-7.373, 1.183, 16.196], [-2.137, 1.163, 16.189], [-9.978, 5.329, 16.199], [-2.131, 3.954, 16.196], [-7.376, 3.923, 16.203], [-4.757, 5.324, 16.2], [-4.744, 2.55, 16.202], [-9.078, 3.94, 18.363], [-9.08, 1.174, 18.361], [-11.692, 5.329, 18.36], [-14.307, 3.948, 18.352], [-11.688, 2.558, 18.356], [-14.304, 1.172, 18.354], [-1.225, 5.331, 18.357], [-3.844, 3.942, 18.363], [-1.232, 2.556, 18.357], [-3.844, 1.167, 18.362], [-6.465, 5.326, 18.362], [-6.458, 2.553, 18.369], [-7.372, 3.936, 20.533], [-7.372, 1.163, 20.534], [-9.988, 5.322, 20.532], [-12.601, 3.936, 20.531], [-9.988, 2.55, 20.532], [-12.6, 1.164, 20.531], [-15.21, 5.324, 20.531], [-2.139, 3.937, 20.531], [-15.21, 2.552, 20.531], [-2.139, 1.165, 20.531], [-4.756, 5.323, 20.532], [-4.755, 2.55, 20.533], [-8.254, 5.323, 21.654], [-8.253, 2.551, 21.653], [-10.869, 1.164, 21.653], [-13.48, 5.323, 21.654], [-10.869, 3.936, 21.653], [-13.48, 2.55, 21.654], [-0.408, 1.166, 21.653], [-3.021, 5.324, 21.651], [-0.408, 3.938, 21.653], [-3.02, 2.552, 21.651], [-5.637, 1.165, 21.653], [-5.636, 3.937, 21.653], [-9.133, 3.936, 22.774], [-9.134, 1.164, 22.774], [-11.746, 5.322, 22.776], [-14.357, 3.936, 22.777], [-11.746, 2.549, 22.776], [-14.357, 1.164, 22.778], [-1.285, 5.324, 22.775], [-3.897, 3.937, 22.773], [-1.286, 2.551, 22.775], [-3.898, 1.166, 22.773], [-6.516, 5.323, 22.774], [-6.516, 2.552, 22.774], [-7.432, 3.942, 24.938], [-7.435, 1.169, 24.932], [-10.049, 5.321, 24.943], [-12.653, 3.931, 24.948], [-10.045, 2.55, 24.945], [-12.652, 1.16, 24.951], [-15.268, 5.321, 24.948], [-2.191, 3.939, 24.945], [-15.274, 2.55, 24.948], [-2.194, 1.169, 24.948], [-4.805, 5.328, 24.935], [-4.808, 2.551, 24.936]]}, "structure_relaxed_in_r2scan": {"lattice_angstrom": [[0.0, 5.545, 0.0], [-15.682, 0.0, 0.0], [7.028, 2.711, 43.255]], "species": ["V", "V", "V", "V", "V", "V", "V", "V", "V", "V", "V", "V", "C", "C", "C", "C", "C", "C", "C", "C", "C", "C", "C", "C", "V", "V", "V", "V", "V", "V", "V", "V", "V", "V", "V", "V", "Si", "Si", "Si", "Ge", "Si", "Si", "Ge", "Ge", "Ge", "Ge", "Si", "Ge", "Si", "Ge", "Ge", "Ge", "Si", "Si", "Si", "Si", "Ge", "Si", "Ge", "Ge", "Si", "Ge", "Si", "Si", "Si", "Si", "Ge", "Ge", "Ge", "Ge", "Si", "Si", "Si", "Si", "Ge", "Ge", "Ge", "Ge", "Si", "Si", "Si", "Si", "Ge", "Ge", "Ge", "Ge", "Si", "Si", "Si", "Si", "Ge", "Ge", "Ge", "Ge", "Si", "Si", "Si", "Si", "Ge", "Ge", "Ge", "Ge", "Si", "Si", "Si", "Si", "Ge", "Ge", "Ge", "Ge", "Si", "Si", "Si", "Si", "Ge", "Ge", "Ge", "Ge", "Ge", "Ge", "Si", "Ge", "Si", "Ge", "Si", "Si", "Si", "Si", "Ge", "Ge", "Ge", "Si", "Ge", "Si", "Ge", "Ge", "Ge", "Ge", "Si", "Ge", "Si", "Si", "Si", "V", "V", "V", "V", "V", "V", "V", "V", "V", "V", "V", "V", "C", "C", "C", "C", "C", "C", "C", "C", "C", "C", "C", "C", "V", "V", "V", "V", "V", "V", "V", "V", "V", "V", "V", "V", "Al", "Al", "Al", "Al", "Al", "Al", "Al", "Al", "Al", "Al", "Al", "Al", "V", "V", "V", "V", "V", "V", "V", "V", "V", "V", "V", "V", "C", "C", "C", "C", "C", "C", "C", "C", "C", "C", "C", "C", "V", "V", "V", "V", "V", "V", "V", "V", "V", "V", "V", "V", "Al", "Al", "Al", "Al", "Al", "Al", "Al", "Al", "Al", "Al", "Al", "Al"], "cartesian_positions_angstrom": [[-13.521, 2.632, -16.225], [-13.534, 5.373, -16.213], [-10.908, 1.215, -16.202], [-5.715, 3.983, -16.187], [-10.927, 3.984, -16.184], [-0.487, 1.222, -16.193], [-0.489, 3.983, -16.192], [-5.709, 1.186, -16.186], [-8.321, 2.601, -16.182], [-3.11, 2.571, -16.173], [-3.1, 5.361, -16.169], [-8.325, 5.361, -16.162], [-12.65, 1.259, -15.152], [-15.264, 5.368, -15.116], [-10.051, 2.591, -15.088], [-15.25, 2.614, -15.099], [-4.816, 2.56, -15.086], [-12.639, 4.003, -15.072], [-4.807, 5.342, -15.054], [-2.2, 3.981, -15.069], [-7.451, 3.992, -15.056], [-2.194, 1.197, -15.061], [-7.431, 1.215, -15.065], [-10.069, 5.367, -15.036], [-14.349, 1.222, -14.046], [-11.812, 5.442, -14.02], [-6.511, 2.62, -14.011], [-3.918, 3.919, -13.968], [-14.365, 3.993, -13.985], [-9.142, 1.211, -13.964], [-1.312, 2.596, -13.965], [-9.208, 3.946, -13.915], [-3.907, 1.163, -13.889], [-6.536, 5.384, -13.923], [-1.258, 5.376, -13.934], [-11.799, 2.597, -13.909], [-0.199, 1.332, -12.144], [-5.614, 1.555, -12.036], [-13.532, 2.359, -12.043], [-8.266, 5.167, -12.019], [-9.832, 2.363, -11.97], [-2.854, 2.342, -11.944], [-11.515, 4.225, -11.902], [-3.023, 4.927, -11.897], [-0.1, 4.13, -11.876], [-5.744, 4.062, -11.875], [-0.082, 0.155, -9.941], [-13.652, 1.37, -9.823], [-11.704, 5.473, -9.808], [-9.845, 1.467, -9.729], [-2.124, 1.485, -9.671], [-5.858, 1.195, -9.7], [-7.935, 5.585, -9.718], [-3.874, 5.446, -9.679], [-5.885, 2.754, -7.876], [-13.717, 2.787, -7.865], [-15.653, 4.245, -7.914], [-9.863, 2.787, -7.766], [-11.781, 4.18, -7.798], [-7.879, 4.104, -7.848], [-1.902, 2.844, -7.755], [-3.907, 4.088, -7.759], [-11.787, 0.026, -5.859], [-7.842, -0.019, -5.896], [-3.933, 0.019, -5.877], [0.022, -0.01, -5.889], [-13.737, 1.414, -5.887], [-9.805, 1.362, -5.856], [-5.901, 1.391, -5.893], [-1.937, 1.368, -5.872], [-9.802, 2.772, -3.921], [-5.881, 2.772, -3.921], [-1.96, 2.772, -3.921], [-13.722, 2.772, -3.921], [-11.762, 4.158, -3.921], [-7.841, 4.158, -3.921], [-3.921, 4.158, -3.921], [0.0, 4.158, -3.921], [-7.841, 0.0, -1.96], [-3.921, 0.0, -1.96], [0.0, 0.0, -1.96], [-11.762, 0.0, -1.96], [-9.802, 1.386, -1.96], [-5.881, 1.386, -1.96], [-1.96, 1.386, -1.96], [-13.722, 1.386, -1.96], [-5.881, 2.772, 0.0], [-1.96, 2.772, 0.0], [-13.722, 2.772, 0.0], [-9.802, 2.772, 0.0], [-7.841, 4.158, 0.0], [-3.921, 4.158, 0.0], [0.0, 4.158, 0.0], [-11.762, 4.158, 0.0], [-3.921, 0.0, 1.96], [0.0, 0.0, 1.96], [-11.762, 0.0, 1.96], [-7.841, 0.0, 1.96], [-5.881, 1.386, 1.96], [-1.96, 1.386, 1.96], [-13.722, 1.386, 1.96], [-9.802, 1.386, 1.96], [-1.96, 2.772, 3.921], [-13.722, 2.772, 3.921], [-9.802, 2.772, 3.921], [-5.881, 2.772, 3.921], [-3.921, 4.158, 3.921], [0.0, 4.158, 3.921], [-11.762, 4.158, 3.921], [-7.841, 4.158, 3.921], [-0.006, -0.02, 5.904], [-11.749, 0.031, 5.858], [-7.869, 0.008, 5.871], [-3.916, 0.012, 5.881], [-1.95, 1.392, 5.901], [-13.725, 1.374, 5.869], [-9.8, 1.421, 5.89], [-5.906, 1.369, 5.868], [-3.946, 4.091, 7.775], [-15.659, 4.1, 7.861], [-5.93, 2.817, 7.77], [-11.753, 4.212, 7.811], [-13.663, 2.794, 7.79], [-7.865, 4.214, 7.857], [-9.824, 2.813, 7.857], [-1.974, 2.744, 7.895], [-4.062, 5.431, 9.708], [-15.621, 5.578, 9.734], [-2.047, 1.168, 9.717], [-5.808, 1.497, 9.72], [-13.692, 1.459, 9.755], [-7.817, 0.131, 9.779], [-9.83, 1.428, 9.826], [-11.774, 5.51, 9.828], [-2.118, 4.056, 11.865], [-11.777, 4.14, 11.855], [-4.925, 4.867, 11.926], [-7.953, 4.817, 11.976], [-13.694, 2.389, 11.975], [-15.234, 5.079, 12.011], [-5.149, 2.228, 11.988], [-9.851, 2.42, 12.01], [-2.303, 1.563, 12.035], [-11.739, 2.536, 13.88], [-1.305, 5.329, 13.92], [-6.511, 2.526, 13.983], [-14.368, 1.147, 13.947], [-3.929, 1.114, 13.909], [-9.13, 1.106, 13.949], [-9.127, 3.928, 13.923], [-14.342, 3.884, 13.935], [-3.892, 3.856, 13.949], [-1.32, 2.555, 14.002], [-6.517, 5.321, 13.956], [-11.741, 5.361, 13.997], [-8.26, 2.526, 15.023], [-0.401, 1.157, 15.058], [-13.453, 5.302, 15.034], [-10.866, 3.937, 15.025], [-0.388, 3.934, 15.056], [-10.839, 1.182, 15.065], [-3.024, 5.281, 15.049], [-5.632, 3.91, 15.051], [-3.014, 2.502, 15.091], [-5.631, 1.145, 15.08], [-13.464, 2.529, 15.08], [-8.232, 5.285, 15.096], [-15.189, 5.308, 16.157], [-9.968, 2.559, 16.16], [-15.193, 2.535, 16.182], [-12.581, 3.919, 16.17], [-12.58, 1.158, 16.176], [-7.365, 1.156, 16.177], [-2.125, 1.122, 16.186], [-9.978, 5.308, 16.166], [-2.112, 3.923, 16.182], [-7.371, 3.901, 16.18], [-4.74, 5.29, 16.171], [-4.732, 2.524, 16.176], [-9.034, 3.927, 18.346], [-9.039, 1.156, 18.338], [-11.647, 5.307, 18.34], [-14.257, 3.923, 18.341], [-11.646, 2.536, 18.345], [-14.257, 1.149, 18.341], [-1.174, 5.3, 18.344], [-3.8, 3.919, 18.344], [-1.186, 2.528, 18.34], [-3.802, 1.144, 18.346], [-6.424, 5.304, 18.337], [-6.415, 2.53, 18.346], [-7.352, 3.92, 20.504], [-7.354, 1.149, 20.503], [-9.969, 5.307, 20.506], [-12.579, 3.921, 20.509], [-9.967, 2.536, 20.509], [-12.579, 1.147, 20.509], [-15.19, 5.307, 20.508], [-2.122, 3.918, 20.502], [-15.19, 2.534, 20.508], [-2.122, 1.147, 20.503], [-4.738, 5.308, 20.503], [-4.738, 2.535, 20.502], [-8.244, 5.308, 21.619], [-8.243, 2.536, 21.621], [-10.859, 1.149, 21.623], [-13.47, 5.306, 21.626], [-10.859, 3.921, 21.623], [-13.47, 2.534, 21.625], [-0.4, 1.148, 21.622], [-3.013, 5.306, 21.617], [-0.4, 3.92, 21.622], [-3.013, 2.534, 21.617], [-5.629, 1.15, 21.618], [-5.627, 3.922, 21.619], [-9.133, 3.922, 22.736], [-9.136, 1.149, 22.735], [-11.747, 5.306, 22.742], [-14.362, 3.919, 22.741], [-11.748, 2.535, 22.741], [-14.361, 1.146, 22.743], [-1.293, 5.306, 22.737], [-3.902, 3.92, 22.732], [-1.292, 2.534, 22.736], [-3.904, 1.15, 22.73], [-6.519, 5.309, 22.732], [-6.519, 2.537, 22.734], [-7.452, 3.931, 24.891], [-7.461, 1.162, 24.885], [-10.078, 5.309, 24.898], [-12.686, 3.915, 24.902], [-10.075, 2.538, 24.9], [-12.681, 1.146, 24.908], [-15.293, 5.302, 24.908], [-2.215, 3.922, 24.9], [-15.307, 2.528, 24.906], [-2.224, 1.151, 24.902], [-4.82, 5.311, 24.884], [-4.832, 2.535, 24.89]]}}, {"contact_face": "(0001)", "contact_strains_percent": [-1.9, -3.9], "area_angstrom2": 108.7, "formula": "C48Al32Ge63Si65V96", "electron_barrier_eV": 0.51, "hole_barrier_eV": 0.53, "interface_energy_J_per_m2": 1.01, "depth_of_the_deepest_atom_whose_bonding_differs_from_the_bulks_angstrom": 3.8, "k_mesh": [6, 2, 1], "largest_force_eV_per_angstrom": 0.039, "relaxation_settled": true, "thickest_mixed_layer_angstrom": 0.0, "contact_atoms": 176, "contact_atoms_over_3.6_angstrom_from_the_semiconductors": 113, "structure_from_the_learned_potential": {"lattice_angstrom": [[0.0, 5.545, 0.0], [-19.603, 0.0, 0.0], [1.033, -1.516, 42.016]], "species": ["V", "V", "V", "V", "V", "V", "V", "V", "V", "V", "V", "V", "V", "V", "V", "V", "C", "C", "C", "C", "C", "C", "C", "C", "C", "C", "C", "C", "C", "C", "C", "C", "V", "V", "V", "V", "V", "V", "V", "V", "V", "V", "V", "V", "V", "V", "V", "V", "Si", "Si", "Si", "Si", "Ge", "Si", "Si", "Si", "Ge", "Ge", "Ge", "Ge", "Si", "Ge", "Ge", "Si", "Si", "Si", "Ge", "Ge", "Ge", "Si", "Si", "Si", "Ge", "Si", "Si", "Ge", "Ge", "Si", "Ge", "Ge", "Si", "Si", "Si", "Si", "Si", "Ge", "Ge", "Ge", "Ge", "Ge", "Si", "Si", "Si", "Si", "Si", "Ge", "Ge", "Ge", "Ge", "Ge", "Si", "Si", "Si", "Si", "Si", "Ge", "Ge", "Ge", "Ge", "Ge", "Si", "Si", "Si", "Si", "Si", "Ge", "Ge", "Ge", "Ge", "Ge", "Si", "Si", "Si", "Si", "Si", "Ge", "Ge", "Ge", "Ge", "Ge", "Si", "Si", "Si", "Si", "Si", "Ge", "Ge", "Ge", "Ge", "Ge", "Si", "Si", "Si", "Si", "Si", "Ge", "Ge", "Ge", "Ge", "Ge", "Ge", "Ge", "Si", "Ge", "Si", "Ge", "Si", "Si", "Ge", "Si", "Si", "Si", "Ge", "Ge", "Ge", "Ge", "Ge", "Ge", "Si", "Si", "Ge", "Ge", "Si", "Si", "Si", "Si", "V", "V", "V", "V", "V", "V", "V", "V", "V", "V", "V", "V", "V", "V", "V", "V", "C", "C", "C", "C", "C", "C", "C", "C", "C", "C", "C", "C", "C", "C", "C", "C", "V", "V", "V", "V", "V", "V", "V", "V", "V", "V", "V", "V", "V", "V", "V", "V", "Al", "Al", "Al", "Al", "Al", "Al", "Al", "Al", "Al", "Al", "Al", "Al", "Al", "Al", "Al", "Al", "V", "V", "V", "V", "V", "V", "V", "V", "V", "V", "V", "V", "V", "V", "V", "V", "C", "C", "C", "C", "C", "C", "C", "C", "C", "C", "C", "C", "C", "C", "C", "C", "V", "V", "V", "V", "V", "V", "V", "V", "V", "V", "V", "V", "V", "V", "V", "V", "Al", "Al", "Al", "Al", "Al", "Al", "Al", "Al", "Al", "Al", "Al", "Al", "Al", "Al", "Al", "Al"], "cartesian_positions_angstrom": [[-6.919, 2.787, -16.3], [-9.378, 1.391, -16.3], [-9.388, 4.176, -16.297], [-11.834, 2.778, -16.296], [-6.918, 5.56, -16.287], [-19.188, 1.403, -16.286], [-16.723, 2.795, -16.279], [-2.022, 5.544, -16.278], [-19.176, 4.159, -16.278], [-14.283, 4.178, -16.279], [-11.832, 5.562, -16.281], [-14.283, 1.393, -16.277], [-4.467, 4.16, -16.271], [-16.734, 5.557, -16.272], [-2.021, 2.784, -16.268], [-4.47, 1.4, -16.266], [-8.545, 2.778, -15.158], [-6.103, 1.421, -15.136], [-8.547, 5.552, -15.14], [-3.668, 5.537, -15.136], [-6.1, 4.179, -15.131], [-18.373, 5.552, -15.129], [-15.911, 4.191, -15.125], [-13.466, 2.773, -15.13], [-18.347, 2.79, -15.122], [-1.217, 1.402, -15.126], [-11.002, 1.398, -15.127], [-11.014, 4.186, -15.123], [-15.914, 1.407, -15.108], [-13.461, 5.552, -15.108], [-1.185, 4.165, -15.095], [-3.652, 2.768, -15.093], [-17.557, 1.406, -14.021], [-10.183, 2.79, -14.027], [-7.728, 1.402, -14.001], [-0.37, 5.573, -14.0], [-7.737, 4.16, -13.999], [-12.633, 4.137, -14.004], [-2.835, 4.151, -13.983], [-15.106, 2.809, -13.981], [-2.833, 1.353, -13.974], [-5.311, 2.822, -13.956], [-12.623, 1.388, -13.955], [-15.09, 5.577, -13.952], [-10.14, 5.582, -13.956], [-5.313, 0.041, -13.949], [-0.373, 2.764, -13.942], [-17.544, 4.186, -13.925], [-11.688, 2.736, -12.024], [-1.99, 2.643, -11.998], [-9.121, 1.936, -11.969], [-14.022, 2.039, -11.963], [-11.795, 5.232, -11.963], [-6.564, 2.187, -11.925], [-17.626, 2.611, -11.91], [-6.49, 4.578, -11.911], [-3.893, 4.796, -11.906], [-19.512, 4.253, -11.872], [-15.726, 4.25, -11.86], [-9.205, 4.407, -11.849], [-0.029, 5.567, -9.88], [-1.947, 1.492, -9.855], [-17.639, 1.362, -9.842], [-7.704, 5.343, -9.836], [-15.733, 5.426, -9.779], [-3.903, 0.132, -9.745], [-5.921, 1.395, -9.712], [-9.633, 1.284, -9.707], [-13.842, 1.326, -9.693], [-11.753, 0.168, -9.672], [-17.686, 2.736, -7.858], [-9.753, 2.775, -7.858], [-19.593, 4.198, -7.881], [-1.928, 2.811, -7.861], [-13.781, 2.796, -7.833], [-11.762, 4.106, -7.894], [-3.887, 4.183, -7.856], [-5.841, 2.791, -7.804], [-7.795, 4.118, -7.806], [-15.754, 4.125, -7.791], [-11.76, -0.03, -5.914], [-7.832, 0.014, -5.886], [-3.898, 0.004, -5.879], [-0.005, -0.003, -5.887], [-15.701, 0.012, -5.872], [-13.718, 1.376, -5.889], [-9.805, 1.384, -5.894], [-5.855, 1.38, -5.868], [-1.947, 1.405, -5.898], [-17.664, 1.386, -5.876], [-9.802, 2.772, -3.921], [-5.881, 2.772, -3.921], [-1.96, 2.772, -3.921], [-17.643, 2.772, -3.921], [-13.722, 2.772, -3.921], [-11.762, 4.158, -3.921], [-7.841, 4.158, -3.921], [-3.921, 4.158, -3.921], [0.0, 4.158, -3.921], [-15.682, 4.158, -3.921], [-7.841, 0.0, -1.96], [-3.921, 0.0, -1.96], [0.0, 0.0, -1.96], [-15.682, 0.0, -1.96], [-11.762, 0.0, -1.96], [-9.802, 1.386, -1.96], [-5.881, 1.386, -1.96], [-1.96, 1.386, -1.96], [-17.643, 1.386, -1.96], [-13.722, 1.386, -1.96], [-5.881, 2.772, 0.0], [-1.96, 2.772, 0.0], [-17.643, 2.772, 0.0], [-13.722, 2.772, 0.0], [-9.802, 2.772, 0.0], [-7.841, 4.158, 0.0], [-3.921, 4.158, 0.0], [0.0, 4.158, 0.0], [-15.682, 4.158, 0.0], [-11.762, 4.158, 0.0], [-3.921, 0.0, 1.96], [0.0, 0.0, 1.96], [-15.682, 0.0, 1.96], [-11.762, 0.0, 1.96], [-7.841, 0.0, 1.96], [-5.881, 1.386, 1.96], [-1.96, 1.386, 1.96], [-17.643, 1.386, 1.96], [-13.722, 1.386, 1.96], [-9.802, 1.386, 1.96], [-1.96, 2.772, 3.921], [-17.643, 2.772, 3.921], [-13.722, 2.772, 3.921], [-9.802, 2.772, 3.921], [-5.881, 2.772, 3.921], [-3.921, 4.158, 3.921], [0.0, 4.158, 3.921], [-15.682, 4.158, 3.921], [-11.762, 4.158, 3.921], [-7.841, 4.158, 3.921], [0.07, -0.002, 5.896], [-15.596, 0.051, 5.872], [-11.842, -0.028, 5.921], [-7.89, 0.089, 5.721], [-3.937, -0.063, 5.997], [-1.962, 1.342, 5.85], [-17.549, 1.406, 5.932], [-13.698, 1.469, 5.931], [-9.914, 1.35, 5.84], [-5.893, 1.37, 5.967], [-7.983, 4.049, 7.413], [-3.984, 3.928, 7.921], [-20.292, 0.677, 8.607], [-19.466, 4.005, 7.83], [-17.345, 2.844, 7.931], [-15.521, 4.37, 7.912], [-13.712, 2.765, 7.997], [-1.856, 2.642, 7.923], [-11.829, 4.233, 7.968], [-6.085, 2.742, 7.987], [-9.968, 2.776, 7.757], [-8.189, 0.072, 9.148], [-9.83, 1.604, 9.895], [-4.18, 1.364, 10.228], [-13.678, 1.541, 10.162], [-1.889, 5.393, 10.464], [-9.335, 4.03, 10.428], [-6.273, 5.431, 10.38], [-15.364, 5.253, 10.222], [-11.711, 5.198, 10.258], [-16.596, 2.519, 10.248], [-18.904, 1.184, 10.422], [-4.105, 4.09, 10.402], [-1.781, 2.719, 10.479], [-19.048, 4.061, 10.468], [-6.589, 2.591, 10.397], [-10.81, 1.265, 12.265], [-13.277, 5.412, 12.237], [-15.683, 1.256, 12.28], [-8.335, 2.624, 12.274], [-18.151, 2.645, 12.352], [-18.179, 5.407, 12.391], [-8.28, 5.429, 12.322], [-5.848, 1.287, 12.42], [-15.714, 4.039, 12.292], [-5.832, 4.031, 12.388], [-10.834, 4.061, 12.344], [-3.418, 2.671, 12.432], [-1.003, 1.295, 12.455], [-0.987, 4.046, 12.458], [-13.244, 2.679, 12.327], [-3.43, 5.45, 12.452], [-9.973, 5.436, 13.414], [-17.311, 1.26, 13.479], [-7.527, 4.038, 13.446], [-12.443, 1.27, 13.41], [-17.314, 4.033, 13.496], [-9.979, 2.65, 13.43], [-7.514, 1.27, 13.487], [-14.864, 2.649, 13.43], [-0.151, 5.435, 13.569], [-0.154, 2.659, 13.572], [-14.88, 5.425, 13.452], [-5.057, 2.665, 13.576], [-12.441, 4.062, 13.476], [-5.067, 5.432, 13.572], [-2.617, 1.284, 13.602], [-2.616, 4.055, 13.596], [-9.168, 4.04, 14.601], [-9.171, 1.268, 14.601], [-16.473, 2.645, 14.631], [-16.48, 5.426, 14.632], [-11.613, 5.447, 14.604], [-6.734, 2.668, 14.658], [-18.914, 1.274, 14.701], [-6.724, 5.423, 14.665], [-11.606, 2.647, 14.606], [-18.916, 4.039, 14.702], [-14.048, 1.264, 14.602], [-14.059, 4.045, 14.611], [-1.784, 2.665, 14.739], [-1.778, 5.438, 14.737], [-4.25, 1.279, 14.729], [-4.252, 4.05, 14.727], [-3.418, 2.661, 16.889], [-3.418, 5.432, 16.888], [-0.956, 1.274, 16.886], [-18.104, 2.656, 16.864], [-0.956, 4.047, 16.888], [-18.107, 5.43, 16.864], [-15.665, 1.269, 16.829], [-13.225, 2.655, 16.813], [-15.669, 4.042, 16.831], [-13.224, 5.43, 16.814], [-10.777, 1.273, 16.817], [-8.338, 2.658, 16.826], [-10.78, 4.045, 16.808], [-8.336, 5.428, 16.828], [-5.886, 1.273, 16.858], [-5.882, 4.044, 16.863], [-1.796, 2.653, 19.06], [-1.796, 5.426, 19.06], [-18.944, 1.266, 19.054], [-16.494, 2.652, 19.039], [-18.944, 4.038, 19.054], [-16.494, 5.424, 19.039], [-14.049, 1.266, 19.025], [-11.604, 2.653, 19.02], [-14.049, 4.038, 19.025], [-11.603, 5.425, 19.02], [-9.157, 1.267, 19.026], [-6.71, 2.653, 19.04], [-9.158, 4.039, 19.025], [-6.71, 5.426, 19.04], [-4.256, 1.267, 19.054], [-4.255, 4.04, 19.054], [-2.622, 1.267, 20.209], [-2.622, 4.04, 20.209], [-0.165, 5.425, 20.208], [-17.315, 1.266, 20.198], [-0.165, 2.653, 20.208], [-17.315, 4.039, 20.198], [-14.867, 5.425, 20.186], [-12.423, 1.267, 20.178], [-14.867, 2.653, 20.186], [-12.423, 4.039, 20.178], [-9.978, 5.426, 20.18], [-7.53, 1.268, 20.191], [-9.978, 2.653, 20.18], [-7.53, 4.04, 20.191], [-5.078, 5.426, 20.203], [-5.078, 2.654, 20.202], [-3.443, 2.654, 21.364], [-3.442, 5.425, 21.364], [-0.986, 1.266, 21.366], [-18.133, 2.653, 21.359], [-0.986, 4.039, 21.366], [-18.133, 5.425, 21.36], [-15.683, 1.267, 21.35], [-13.238, 2.653, 21.342], [-15.683, 4.04, 21.35], [-13.239, 5.426, 21.342], [-10.796, 1.268, 21.34], [-8.351, 2.654, 21.345], [-10.796, 4.04, 21.34], [-8.351, 5.426, 21.346], [-5.899, 1.268, 21.356], [-5.899, 4.04, 21.356], [-1.821, 2.65, 23.55], [-1.818, 5.424, 23.555], [-18.973, 1.268, 23.546], [-16.52, 2.655, 23.545], [-18.97, 4.037, 23.549], [-16.518, 5.429, 23.546], [-14.068, 1.268, 23.542], [-11.623, 2.655, 23.539], [-14.072, 4.04, 23.541], [-11.625, 5.425, 23.537], [-9.176, 1.267, 23.534], [-6.726, 2.656, 23.539], [-9.179, 4.04, 23.534], [-6.724, 5.426, 23.538], [-4.27, 1.265, 23.544], [-4.269, 4.038, 23.551]]}, "structure_relaxed_in_r2scan": {"lattice_angstrom": [[0.0, 5.545, 0.0], [-19.603, 0.0, 0.0], [1.032, -1.575, 42.017]], "species": ["V", "V", "V", "V", "V", "V", "V", "V", "V", "V", "V", "V", "V", "V", "V", "V", "C", "C", "C", "C", "C", "C", "C", "C", "C", "C", "C", "C", "C", "C", "C", "C", "V", "V", "V", "V", "V", "V", "V", "V", "V", "V", "V", "V", "V", "V", "V", "V", "Si", "Si", "Si", "Si", "Ge", "Si", "Si", "Si", "Ge", "Ge", "Ge", "Ge", "Si", "Ge", "Ge", "Si", "Si", "Si", "Ge", "Ge", "Ge", "Si", "Si", "Si", "Ge", "Si", "Si", "Ge", "Ge", "Si", "Ge", "Ge", "Si", "Si", "Si", "Si", "Si", "Ge", "Ge", "Ge", "Ge", "Ge", "Si", "Si", "Si", "Si", "Si", "Ge", "Ge", "Ge", "Ge", "Ge", "Si", "Si", "Si", "Si", "Si", "Ge", "Ge", "Ge", "Ge", "Ge", "Si", "Si", "Si", "Si", "Si", "Ge", "Ge", "Ge", "Ge", "Ge", "Si", "Si", "Si", "Si", "Si", "Ge", "Ge", "Ge", "Ge", "Ge", "Si", "Si", "Si", "Si", "Si", "Ge", "Ge", "Ge", "Ge", "Ge", "Si", "Si", "Si", "Si", "Si", "Ge", "Ge", "Ge", "Ge", "Ge", "Ge", "Ge", "Si", "Ge", "Si", "Ge", "Si", "Si", "Ge", "Si", "Si", "Si", "Ge", "Ge", "Ge", "Ge", "Ge", "Ge", "Si", "Si", "Ge", "Ge", "Si", "Si", "Si", "Si", "V", "V", "V", "V", "V", "V", "V", "V", "V", "V", "V", "V", "V", "V", "V", "V", "C", "C", "C", "C", "C", "C", "C", "C", "C", "C", "C", "C", "C", "C", "C", "C", "V", "V", "V", "V", "V", "V", "V", "V", "V", "V", "V", "V", "V", "V", "V", "V", "Al", "Al", "Al", "Al", "Al", "Al", "Al", "Al", "Al", "Al", "Al", "Al", "Al", "Al", "Al", "Al", "V", "V", "V", "V", "V", "V", "V", "V", "V", "V", "V", "V", "V", "V", "V", "V", "C", "C", "C", "C", "C", "C", "C", "C", "C", "C", "C", "C", "C", "C", "C", "C", "V", "V", "V", "V", "V", "V", "V", "V", "V", "V", "V", "V", "V", "V", "V", "V", "Al", "Al", "Al", "Al", "Al", "Al", "Al", "Al", "Al", "Al", "Al", "Al", "Al", "Al", "Al", "Al"], "cartesian_positions_angstrom": [[-6.916, 2.854, -16.308], [-9.376, 1.466, -16.297], [-9.379, 4.248, -16.302], [-11.816, 2.846, -16.286], [-6.912, 5.632, -16.296], [-19.158, 1.464, -16.236], [-16.699, 2.854, -16.246], [-2.01, 5.599, -16.23], [-19.156, 4.206, -16.244], [-14.269, 4.243, -16.272], [-11.815, 5.636, -16.279], [-14.266, 1.464, -16.252], [-4.445, 4.22, -16.245], [-16.704, 5.617, -16.243], [-2.002, 2.844, -16.23], [-4.457, 1.451, -16.234], [-8.525, 2.85, -15.16], [-6.084, 1.479, -15.139], [-8.529, 5.632, -15.148], [-3.651, 5.584, -15.096], [-6.078, 4.25, -15.158], [-18.341, 5.594, -15.115], [-15.88, 4.248, -15.095], [-13.439, 2.837, -15.125], [-18.324, 2.846, -15.074], [-1.198, 1.468, -15.093], [-10.973, 1.473, -15.114], [-10.976, 4.259, -15.135], [-15.882, 1.476, -15.074], [-13.428, 5.618, -15.115], [-1.167, 4.22, -15.055], [-3.639, 2.822, -15.051], [-17.52, 1.432, -13.993], [-10.138, 2.874, -13.98], [-7.699, 1.466, -14.005], [-0.331, 5.64, -13.985], [-7.69, 4.244, -14.032], [-12.574, 4.206, -14.03], [-2.804, 4.2, -13.947], [-15.046, 2.885, -13.931], [-2.81, 1.399, -13.935], [-5.315, 2.885, -13.958], [-12.588, 1.449, -13.943], [-15.031, 5.648, -13.921], [-10.106, 5.655, -13.91], [-5.307, 0.103, -13.87], [-0.349, 2.816, -13.883], [-17.499, 4.248, -13.902], [-11.801, 2.744, -11.974], [-2.058, 2.652, -12.006], [-9.137, 1.817, -11.983], [-14.191, 1.73, -12.023], [-11.859, 5.257, -11.974], [-6.312, 1.867, -11.957], [-17.726, 2.633, -11.915], [-6.36, 4.353, -11.935], [-3.756, 4.995, -11.91], [-19.455, 4.384, -11.894], [-15.688, 4.361, -11.892], [-9.082, 4.374, -11.91], [-0.031, 5.619, -9.85], [-1.953, 1.564, -9.832], [-17.626, 1.4, -9.834], [-7.737, 5.208, -9.849], [-15.74, 5.423, -9.734], [-3.874, 0.138, -9.671], [-5.957, 1.28, -9.668], [-9.594, 1.272, -9.689], [-13.845, 1.335, -9.695], [-11.735, 0.19, -9.68], [-17.692, 2.753, -7.834], [-9.774, 2.756, -7.831], [-19.598, 4.224, -7.864], [-1.92, 2.823, -7.814], [-13.783, 2.808, -7.832], [-11.766, 4.12, -7.904], [-3.895, 4.156, -7.829], [-5.865, 2.763, -7.806], [-7.822, 4.088, -7.773], [-15.762, 4.129, -7.762], [-11.77, -0.035, -5.911], [-7.837, 0.011, -5.883], [-3.907, -0.002, -5.871], [-0.003, 0.004, -5.869], [-15.704, 0.022, -5.859], [-13.72, 1.381, -5.893], [-9.82, 1.368, -5.881], [-5.859, 1.372, -5.865], [-1.952, 1.394, -5.882], [-17.67, 1.388, -5.867], [-9.802, 2.772, -3.921], [-5.881, 2.772, -3.921], [-1.96, 2.772, -3.921], [-17.643, 2.772, -3.921], [-13.722, 2.772, -3.921], [-11.762, 4.158, -3.921], [-7.841, 4.158, -3.921], [-3.921, 4.158, -3.921], [0.0, 4.158, -3.921], [-15.682, 4.158, -3.921], [-7.841, 0.0, -1.96], [-3.921, 0.0, -1.96], [0.0, 0.0, -1.96], [-15.682, 0.0, -1.96], [-11.762, 0.0, -1.96], [-9.802, 1.386, -1.96], [-5.881, 1.386, -1.96], [-1.96, 1.386, -1.96], [-17.643, 1.386, -1.96], [-13.722, 1.386, -1.96], [-5.881, 2.772, 0.0], [-1.96, 2.772, 0.0], [-17.643, 2.772, 0.0], [-13.722, 2.772, 0.0], [-9.802, 2.772, 0.0], [-7.841, 4.158, 0.0], [-3.921, 4.158, 0.0], [0.0, 4.158, 0.0], [-15.682, 4.158, 0.0], [-11.762, 4.158, 0.0], [-3.921, 0.0, 1.96], [0.0, 0.0, 1.96], [-15.682, 0.0, 1.96], [-11.762, 0.0, 1.96], [-7.841, 0.0, 1.96], [-5.881, 1.386, 1.96], [-1.96, 1.386, 1.96], [-17.643, 1.386, 1.96], [-13.722, 1.386, 1.96], [-9.802, 1.386, 1.96], [-1.96, 2.772, 3.921], [-17.643, 2.772, 3.921], [-13.722, 2.772, 3.921], [-9.802, 2.772, 3.921], [-5.881, 2.772, 3.921], [-3.921, 4.158, 3.921], [0.0, 4.158, 3.921], [-15.682, 4.158, 3.921], [-11.762, 4.158, 3.921], [-7.841, 4.158, 3.921], [0.054, 0.019, 5.821], [-15.603, 0.056, 5.865], [-11.836, -0.02, 5.909], [-7.885, 0.08, 5.72], [-3.928, -0.078, 5.992], [-1.979, 1.364, 5.872], [-17.559, 1.428, 5.956], [-13.7, 1.463, 5.913], [-9.903, 1.362, 5.865], [-5.883, 1.359, 5.974], [-7.974, 4.011, 7.38], [-3.953, 3.914, 7.952], [-20.206, 0.633, 8.664], [-19.507, 4.065, 7.712], [-17.396, 2.925, 7.932], [-15.513, 4.382, 7.918], [-13.716, 2.75, 7.978], [-1.804, 2.606, 7.983], [-11.842, 4.257, 7.97], [-6.066, 2.75, 7.996], [-9.971, 2.8, 7.784], [-8.219, 0.114, 9.022], [-9.791, 1.66, 9.948], [-4.213, 1.342, 10.268], [-13.722, 1.619, 10.203], [-1.824, 5.402, 10.53], [-9.291, 4.148, 10.462], [-6.42, 5.427, 10.44], [-15.29, 5.193, 10.256], [-11.734, 5.097, 10.295], [-16.658, 2.605, 10.296], [-18.818, 1.105, 10.507], [-4.029, 4.089, 10.43], [-1.66, 2.803, 10.524], [-18.904, 4.051, 10.579], [-6.635, 2.613, 10.415], [-10.79, 1.251, 12.275], [-13.29, 5.425, 12.21], [-15.716, 1.24, 12.264], [-8.337, 2.63, 12.298], [-18.175, 2.621, 12.437], [-18.18, 5.394, 12.516], [-8.286, 5.445, 12.428], [-5.863, 1.297, 12.414], [-15.755, 4.027, 12.318], [-5.831, 4.04, 12.384], [-10.819, 4.054, 12.36], [-3.407, 2.676, 12.448], [-1.005, 1.301, 12.479], [-0.966, 4.057, 12.541], [-13.252, 2.708, 12.344], [-3.424, 5.461, 12.451], [-9.971, 5.437, 13.481], [-17.288, 1.251, 13.572], [-7.502, 4.037, 13.513], [-12.438, 1.277, 13.402], [-17.305, 4.015, 13.594], [-9.973, 2.648, 13.472], [-7.493, 1.294, 13.555], [-14.866, 2.641, 13.454], [-0.143, 5.444, 13.681], [-0.143, 2.655, 13.667], [-14.877, 5.419, 13.468], [-5.032, 2.67, 13.598], [-12.438, 4.078, 13.487], [-5.049, 5.44, 13.598], [-2.596, 1.288, 13.648], [-2.597, 4.06, 13.648], [-9.144, 4.036, 14.638], [-9.148, 1.276, 14.642], [-16.442, 2.633, 14.684], [-16.441, 5.413, 14.696], [-11.61, 5.455, 14.611], [-6.677, 2.676, 14.687], [-18.887, 1.271, 14.791], [-6.678, 5.43, 14.702], [-11.609, 2.648, 14.599], [-18.892, 4.035, 14.8], [-14.03, 1.263, 14.618], [-14.044, 4.044, 14.63], [-1.755, 2.665, 14.804], [-1.76, 5.447, 14.801], [-4.212, 1.285, 14.758], [-4.213, 4.057, 14.756], [-3.39, 2.664, 16.925], [-3.392, 5.438, 16.929], [-0.926, 1.278, 16.944], [-18.064, 2.654, 16.924], [-0.927, 4.051, 16.944], [-18.067, 5.429, 16.923], [-15.627, 1.264, 16.87], [-13.202, 2.653, 16.835], [-15.633, 4.035, 16.875], [-13.202, 5.428, 16.841], [-10.76, 1.277, 16.838], [-8.308, 2.66, 16.858], [-10.762, 4.045, 16.829], [-8.31, 5.431, 16.858], [-5.854, 1.277, 16.891], [-5.849, 4.047, 16.895], [-1.769, 2.659, 19.102], [-1.77, 5.432, 19.102], [-18.916, 1.269, 19.099], [-16.462, 2.654, 19.077], [-18.916, 4.042, 19.1], [-16.462, 5.428, 19.077], [-14.017, 1.271, 19.055], [-11.574, 2.66, 19.039], [-14.017, 4.044, 19.054], [-11.574, 5.431, 19.041], [-9.128, 1.274, 19.046], [-6.68, 2.661, 19.064], [-9.13, 4.047, 19.046], [-6.679, 5.434, 19.066], [-4.226, 1.276, 19.085], [-4.226, 4.046, 19.086], [-2.602, 1.273, 20.248], [-2.602, 4.044, 20.248], [-0.144, 5.428, 20.252], [-17.291, 1.269, 20.239], [-0.145, 2.655, 20.252], [-17.291, 4.041, 20.238], [-14.842, 5.429, 20.22], [-12.399, 1.273, 20.203], [-14.842, 2.657, 20.219], [-12.4, 4.045, 20.204], [-9.957, 5.433, 20.2], [-7.51, 1.275, 20.213], [-9.957, 2.661, 20.2], [-7.51, 4.048, 20.211], [-5.057, 5.434, 20.231], [-5.058, 2.661, 20.231], [-3.434, 2.658, 21.393], [-3.434, 5.43, 21.393], [-0.977, 1.269, 21.403], [-18.122, 2.655, 21.395], [-0.977, 4.042, 21.404], [-18.122, 5.427, 21.398], [-15.67, 1.271, 21.383], [-13.226, 2.658, 21.366], [-15.67, 4.044, 21.382], [-13.224, 5.431, 21.366], [-10.784, 1.275, 21.357], [-8.34, 2.662, 21.361], [-10.783, 4.047, 21.358], [-8.34, 5.433, 21.362], [-5.89, 1.275, 21.377], [-5.889, 4.048, 21.376], [-1.809, 2.654, 23.584], [-1.809, 5.424, 23.593], [-18.964, 1.266, 23.581], [-16.504, 2.658, 23.575], [-18.959, 4.038, 23.59], [-16.507, 5.433, 23.58], [-14.057, 1.274, 23.567], [-11.614, 2.666, 23.555], [-14.06, 4.047, 23.566], [-11.617, 5.436, 23.553], [-9.172, 1.277, 23.542], [-6.721, 2.666, 23.548], [-9.173, 4.049, 23.542], [-6.724, 5.433, 23.548], [-4.261, 1.265, 23.568], [-4.259, 4.04, 23.57]]}}], "notes_on_the_results": {"notes": ["the search could add or remove atoms at the chemical potentials given, as if from a reservoir, and the interface energy includes what that gained; had the two crystals been their only source, with pure elements left over, the same cells would give 1.76 J/m², or less if those elements reacted in turn"]}, "run_times": ["structure search with the learned potential PET-MAD, 2 runs (239 to 304 atoms): 1,310 to 1,617 s each on 16 vCPUs (AMD EPYC).", "r²SCAN relaxation in our DFT code (239 atoms): 1,984 s on 16 vCPUs (Intel Xeon).", "r²SCAN single point in our DFT code (239 atoms): 710 s on 60 vCPUs (AMD EPYC).", "r²SCAN relaxation in our DFT code (304 atoms): 570 s on 60 vCPUs (AMD EPYC).", "r²SCAN single point in our DFT code (304 atoms): 298 s on 60 vCPUs (AMD EPYC)."]}